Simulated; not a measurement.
{"formula": "KNa2CrF6", "space_group": "P2_1/c", "property": "relaxed structure and formation energy", "method": {"name": "r²SCAN+U (U = 1 eV on Cr)", "program": "dft", "known_error": "On oxides and halides with a U in our tests, it missed measured formation enthalpies by 0.03 eV per atom and volumes by 1% on average. Its competing phases and elements may have used any of our builds. Put on one zero, their energies agreed within 0.13 meV per atom in nine of ten, but about one magnetic run in fifty ended in another state."}, "notes": ["A learned potential took the relaxation's first steps, and DFT finished it. No distortion of lower symmetry was looked for, except any that an order of spins or orbitals brings, so the crystal may be unstable against one.", "The hull is built from a list of measured and predicted phases of these elements, in the same method. Most of those were relaxed by a learned potential and then loosely by DFT, which in a few left the potential's cell as it was.", "The energies of the metals with a U, and of O₂, F₂ and Cl₂, each have a shift that is fitted to measured formation enthalpies.", "In our tests on fluorides of Cr and Co, the method favoured the metal's higher valence by about 0.2 eV per metal atom, which bears on the energy above the hull.", "A label such as F1 counts that element's sites, in the structure's order.", "The formation energy is relative to bcc K, bcc Na, Cr's fitted energy and F₂'s fitted energy.", "In our tests on five chlorides and bromides, the gap in r²SCAN with a U was up to 1.5 eV too narrow. We have tested no fluoride, whose gap may be several eV too narrow.", "r²SCAN+U can choose the wrong magnetic order, or give one to a crystal that really has none."], "caution": "Some of these results are doubtful; see the notes after them.", "structure": {"cell": {"a": 5.618, "b": 6.071, "c": 9.848, "beta": 123.82}, "sites": [["K", "2a", 0, 0, 0], ["Na", "4e", 0.2148, 0.0282, 0.7166], ["Cr", "2d", 0.5, 0, 0.5], ["F", "4e", 0.1835, 0.1463, 0.4796], ["F", "4e", 0.2382, 0.7369, 0.8735], ["F", "4e", 0.4313, 0.1376, 0.3049]], "relaxed_in": "r²SCAN+U (U = 1 eV on Cr)", "before_relaxation": {"source": "a calculated one from the Alexandria database", "space_group": "P2_1/c", "cell": {"a": 5.761, "b": 6.126, "c": 10.118, "beta": 123.85}, "sites": [["K", "2a", 0, 0, 0], ["Na", "4e", 0.2206, 0.0283, 0.7182], ["Cr", "2d", 0.5, 0, 0.5], ["F", "4e", 0.1797, 0.1436, 0.4761], ["F", "4e", 0.2503, 0.7477, 0.8823], ["F", "4e", 0.4237, 0.1298, 0.3018]]}}, "values": {"formation_energy_eV_per_atom": -3.072, "energy_above_hull_meV_per_atom": 46, "band_gap_eV": 4.26, "gap_is_direct": false, "least_direct_gap_eV": 4.27, "density_g_per_cm3": 2.99, "volume_Å3_per_atom": 13.96, "magnetic_order": "ferromagnetic", "kind_of_order_is_decided_in_this_method": false, "net_moment_μB_per_formula_unit": 3.0, "dimensions_of_bonding": 3, "is_polar": false, "nearest_neighbours_Å": {"Cr–F": 1.9, "Na–F": 2.25, "K–F": 2.44}, "neighbours": {"K": "6 F (2 at 2.44, 2 at 2.74 and 2 at 2.78 Å, the nearest two 180° apart) [4 more F at 3.45 Å]", "Na": "6 F at 2.25 to 2.52 Å", "Cr": "6 F (2 at 1.90, 2 at 1.93 and 2 at 1.94 Å) [CrF₆ octahedron]", "F1": "1 Cr at 1.90 Å, 2 Na at 2.25 and 2.35 Å and 1 K at 2.44 Å", "F2": "1 Cr at 1.94 Å, 2 Na at 2.30 and 2.52 Å and 1 K at 2.78 Å", "F3": "1 Cr at 1.93 Å, 2 Na at 2.28 and 2.34 Å and 1 K at 2.74 Å"}, "shortest_distances_of_other_pairs_Å": {"Na–Cr": 3.31, "K–Na": 3.37, "Na–Na": 3.56}, "lowest_mixture_of_other_formulas": [{"formula": "Na3CrF6", "space_group": "P2_1/c", "share_of_atoms": 0.5, "formation_energy_eV_per_atom": -3.083, "structure_is_from": "the Materials Project"}, {"formula": "K2NaCrF6", "space_group": "Fm-3m", "share_of_atoms": 0.5, "formation_energy_eV_per_atom": -3.152, "structure_is_from": "the Materials Project"}], "energy_above_that_mixture_meV_per_atom": 46}, "notes_on_the_results": {"notes": ["The lowest orders that were compared lie within 1 meV per magnetic atom of each other, so in this method the crystal would order only below about 10 K, if at all, unless other pairs of spins couple more strongly.", "Through its 6 F, Na shares edges with 1 Na and 2 Cr, and corners with 4 Na (Na–F–Na 119 to 130°) and 2 Cr. Through its 6 F, Cr shares edges with 4 Na, and corners with 4 Na. That count leaves out K.", "Another structure of this formula, one from the Materials Project in space group Fm-3m, lies 177 meV per atom above the crystal.", "The magnetic order is undecided, since the lowest states are too close to rank with confidence.", "Occupations of the d shells' natural orbitals, out of 1 for each spin, with U = 1 eV on Cr: Cr, majority 0.98 × 2, 0.97, 0.24 × 2 and minority 0.20, 0.19, 0.09 × 2, 0.08.", "The band gap is indirect, from the zone-boundary point k = (0.5, 0, 0) to Γ. Both edges of the gap belong to the majority spin. The least direct gap within one spin lies at the zone-boundary point k = (0.5, 0, 0). Here k is in the reciprocal axes of the conventional cell."]}, "run_times": {"relaxation_and_ground_state": ["The learned potential PET-OMat, first guess at the structure, which DFT may not use (20 atoms): 8 s on 4 vCPUs (AMD EPYC).", "r²SCAN+U single point, 5 runs (20 atoms): from 24 s to 34 s (both of those: 36 k-points, spin-polarised, light settings) on 4 vCPUs (Intel Xeon), summing to 2.5 min.", "r²SCAN+U single point, 11 runs (spin-polarised): from 6 s (40 atoms, 16 k-points, light settings) to 79 s (40 atoms, 72 k-points) on 16 vCPUs, summing to 3.7 min.", "r²SCAN+U relaxation (20 atoms, 36 k-points, spin-polarised, 5 steps): 7 s on 16 vCPUs (AMD EPYC).", "r²SCAN+U single point with band energies, 2 runs (20 atoms, 144 k-points, spin-polarised): 33 s (bands at 68 k-points) and 56 s (bands at 98 k-points) on 16 vCPUs (Intel Xeon).", "Together these used 95 vCPU-minutes."]}}